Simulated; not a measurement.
{"film": "amorphous In–Ga–Zn oxide (In:Ga:Zn = 1:2:1)", "defect": "an oxygen vacancy", "method": "Plane-wave PAW DFT in VASP 6.6.1, with the potentials In_d, Ga_d_GW, Zn, O and H, at 450 eV, in a periodic amorphous cell of about 72 metal atoms, made self-consistent at the one k-point (¼, ¼, ¼). Each run begins with a rough one in PBEsol, which in a charged cell gives a BRMIX warning, as it starts from neutral atoms. Every run is a single point at a structure that r²SCAN relaxed in our DFT code, in a cell that a learned potential had quenched. A defect's structure is a minimum from a search about one site. It needn't be the lowest there, nor its charge the stable one. The cell has one defect for about 100 O, and a uniform background cancels any charge. Its O are matched to the perfect film's by the least movement, which also names any vacant site, and a distance from the defect is from the nearest of that site and its H. r²SCAN and LAK are meta-GGAs, and HSE06 is a screened hybrid. A shift is a core electron's binding energy, as XPS sees it, less its element's mean in the perfect cell. An initial-state shift has no hole, and is that of the depth of r²SCAN's 1s level, for the metals too. A shift with the hole comes from the cost in total energy of taking an electron from one atom's O 1s, In 3d, Ga 2p or Zn 2p shell and out of the cell, while the valence electrons relax, without spin, and the atoms and the other core electrons are held. That cost less the 1s level's depth is set against its mean over eight O, or two atoms of that metal, drawn at random from the perfect cell, and the difference is added to the initial-state shift. A defect's cell is aligned with the perfect one on the levels of the half of the atoms that lie furthest from the defect. The atoms described are any hydroxyl's O, the nearest metal to any H on metal and, where electrons are trapped, the nearby metal or pair of metals whose spheres gain most s electrons in r²SCAN. Beside an H, those must also match the metals that hold the electrons in our DFT code. If that leaves no O or no metal, the most changed one is added, which is that within 4 Å whose 1s level the defect moves most, up or down. In, Ga and Zn count as bonded to O within 2.65, 2.35 and 2.5 Å, and to H within 2.45, 2.2 and 2.25, and H to O within 1.3.", "film's_making": "The film is modelled by 8 cubic, periodic and stoichiometric cells of 171 atoms, with no surface and no hydrogen of their own. A learned potential cooled each from a melt, at 10 K/ps from 1,900 to 700 K, at no pressure. r²SCAN relaxed the cells to zero pressure, though a cube keeps a shear stress of about 1 GPa, and aged them: it put a vacancy (neutral, and +2) or a proton at each O, or a hydride beside each metal atom, relaxed, undid that and relaxed again, and kept any form that was over 0.04 eV lower with no O–O or metal–metal bond. A wider search can still find lower ones. A sputtered or ALD film isn't made so, and its structure may differ.", "known_errors": "An initial-state shift can have the wrong sign beside a defect: in our first 450 or so defects, r²SCAN's hole added 0.4 to 1.0 eV at a hydroxyl, and took 0.3 to 1.0 eV from a metal with trapped electrons, 0.2 ± 0.1 from a hydride's metal and 0.1 ± 0.2 from an O beside a vacancy. Beside a charged defect that was alone, with no free carriers, the shifts would be roughly 0.2 eV higher for each positive charge and lower for each negative one, which can be 100% of them, and that isn't added. The few drawn atoms leave the zero of the shifts with a hole unsure by about 0.04 eV, or 8% of a shift of 0.5 eV. In five defects' cells, a cutoff of 600 eV or four k-points moved r²SCAN's shifts by at most 0.01 eV, or 2% of their mean size. Between gases, such shifts were within about 5% of those of PySCF with all electrons, though each metal had only two or three gases. No larger cell was tried, and no second code has repeated a film.", "lab_check": "Against hydroxyls' measured O 1s shifts in eight crystalline hydroxides and oxyhydroxides, r²SCAN's were 14% (0.16 eV) off on average, mostly too small, which passes our bar of 25%. LAK's and HSE06's were 12% off. In amorphous InGaZnO₄, ZnGa₂O₄ and ZnAl₂O₄, seven separations of O 1s from a metal's line, less the same in that metal's own oxide, were 92% (0.23 eV) off in r²SCAN, which misses that bar, though the sources themselves scatter by 0.1 to 0.3 eV. The shifts of metal–metal bonds in GaSe and InSe had the right sign and were 33% too small, but are too few for a test. No shift at a vacancy or a hydride was checked.", "series": "XPS shifts: oxygen vacancies in amorphous In–Ga–Zn oxide (In:Ga:Zn = 1:2:1)", "cell": {"name": "cell 6, site 138", "atoms_with_no_defect": "In18 Ga36 Zn18 O99", "side_Å": 13.02, "film's_density_g/cm³": 5.66}, "charge": "+2", "metals_about_the_vacant_site_in_the_perfect_film": "InGa2", "atoms_within_4_Å_of_the_defect_or_described_below,_by_their_numbers_in_this_cell,_xyz_in_Å": "the vacant site: 0.00 0.00 0.00; Ga 26: -0.84 -1.76 -0.41; O 73: 0.35 -1.15 -1.64; In 16: 1.21 0.71 -1.91; O 129: -2.48 -0.93 0.08; O 126: -1.03 -0.58 2.42; O 137: 2.63 0.53 -0.43; O 151: 0.42 2.58 -1.57; Ga 51: 2.74 0.02 1.34; Ga 29: -2.11 0.94 1.99; O 136: -0.42 -3.01 0.87; O 93: -2.56 1.85 0.37; O 157: 2.26 -1.76 1.48; Ga 30: -3.07 0.51 -0.88; Zn 56: -1.37 2.71 -1.17; O 113: -2.05 1.09 -2.29; O 163: 1.95 1.03 2.58; Zn 58: 0.31 0.44 3.41; O 111: -1.58 -3.00 -1.64; O 100: -1.12 2.08 2.98", "atoms": [{"line": "O 1s of atom 73", "is": "the most changed O within 4 Å", "neighbours_(and_how_many_O_each_metal_has)": "Ga at 1.81 Å (4 O), In at 2.07 Å (4 O), In at 2.42 Å (6 O)", "from_the_defect_Å": 2.03, "in_the_perfect_film": "In at 2.07 Å (5 O), In at 2.09 Å (6 O), In at 2.12 Å (6 O)", "moved_from_there_Å": 1.01, "initial-state_shift_in_r²SCAN_eV": -0.18, "of_which_the_change_from_the_perfect_film_eV": 0.74, "shift_with_the_hole_eV": {"r²SCAN": -0.29, "LAK": -0.25, "HSE06": -0.3}}, {"line": "Ga 2p of atom 51", "is": "the most changed metal within 4 Å", "neighbours": "O at 1.79, 1.85, 1.85 and 2.00 Å; nearest metal Ga at 2.84 Å", "from_the_defect_Å": 3.05, "in_the_perfect_film": "O at 1.82, 1.85, 1.86 and 1.90 Å; nearest metal In at 3.07 Å", "moved_from_there_Å": 1.17, "initial-state_shift_in_r²SCAN_eV": 0.27, "of_which_the_change_from_the_perfect_film_eV": 0.57, "shift_with_the_hole_eV": {"r²SCAN": 0.23, "LAK": 0.22, "HSE06": 0.27}}], "other_atoms_within_4_Å": {"columns": "the atom (and its neighbours), its distance from the defect in Å, its initial-state shift in r²SCAN, and the change in that from the perfect film, in eV", "rows": ["Ga 26 (4 O) 2.00 -0.01 0.03", "In 16 (4 O, was 5 O) 2.37 -0.05 0.28", "O 129 (Ga2Zn) 2.65 0.52 0.26", "O 126 (Ga2Zn) 2.69 -0.01 0.03", "O 137 (InGa2) 2.71 0.04 0.43", "O 151 (InGaZn) 3.05 0.11 0.21", "Ga 29 (4 O) 3.05 0.06 -0.07", "O 136 (GaZn2) 3.16 -0.11 0.12", "O 93 (InGa2Zn) 3.18 0.73 -0.07", "O 157 (InGa2) 3.23 0.04 0.12", "Ga 30 (4 O) 3.23 0.51 -0.11", "Zn 56 (4 O) 3.25 0.27 -0.07", "O 113 (Ga2Zn) 3.26 0.33 -0.14", "O 163 (GaZn2) 3.39 -0.10 0.36", "Zn 58 (5 O) 3.45 -0.53 -0.23", "O 111 (InGa2) 3.77 -0.32 -0.16", "O 100 (InGaZn) 3.80 -0.46 0.07"]}, "initial-state_shifts_in_r²SCAN_of_the_cell's_98_O": {"mean_change_from_the_perfect_film_of_the_12_within_4_Å_eV": 0.16, "greatest_eV": {"here": 1.04, "at_the_same_sites_in_the_perfect_film": 1.08}, "number_over_+0.8_eV": {"here": 3, "at_the_same_sites_in_the_perfect_film": 3}}, "rough_addition_to_the_shifts_beside_the_defect_if_it_were_alone,_with_no_background_or_free_carriers,_as_a_point_charge_in_the_film's_calculated_static_permittivity_eV": 0.42, "mean_seconds_for_one_hole_on_16_vCPUs,_with_the_last_two_starting_from_r²SCAN's_orbitals": {"the start in PBEsol": 234, "r²SCAN": 379, "LAK": 384, "HSE06": 2534}, "run_times": ["r²SCAN ground state, with core levels and field gradients, in VASP, 2 runs (170 to 171 atoms): 855 to 1,251 s each on 16 vCPUs (AMD EPYC).", "single points with a core hole in r²SCAN, then LAK, then HSE06, in VASP, 2 runs (170 atoms): 3,441 to 3,625 s each on 16 vCPUs (Intel Xeon).", "LAK ground state, with core levels and field gradients, in VASP (170 atoms): 966 s on 16 vCPUs (AMD EPYC).", "HSE06 ground state, with core levels and field gradients, in VASP (170 atoms): 3,771 s on 16 vCPUs (AMD EPYC)."]}